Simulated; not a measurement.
{"formula": "Na2AgNbS4", "space_group": "I-42m", "property": "spin–orbit splittings at the band edges", "method": {"name": "r²SCAN with spin–orbit coupling", "program": "dft", "known_error": "In our tests on 11 semiconductors with no atom heavier than tellurium, r²SCAN's split-off energies were typically 5% under the measured ones (in Carrier and Wei, arXiv:cond-mat/0403409), while its gaps are usually too narrow, and its spin splittings have had only one test against measurement (Sakano et al., arXiv:1205.3005)."}, "notes": ["The bands, and so the gap, were made self-consistent with spin–orbit coupling, with no atom moved.", "Coordinates of k are in the reciprocal axes of the conventional cell.", "The remaining notes are on the crystal's structure and ground state.", "r²SCAN puts Cu's and Ag's filled d levels too high, so such a compound's gap is typically 0.6 to 1.1 eV too narrow, and can close."], "values": {"r²SCAN_gap_without_the_coupling_eV": 1.63, "r²SCAN_gap_with_the_coupling_eV": 1.61, "valence_top_at": "zone-boundary point k = (1, 0, 0)", "conduction_bottom_at": "zone-boundary point k = (1, 0, 0)", "valence_spin_splitting_meV": 0, "valence_spin_splitting_coefficient_α_eV_Å": 0.08, "conduction_spin_splitting_meV": 0, "conduction_spin_splitting_coefficient_α_eV_Å": "under 0.05"}, "structure": {"cell": {"a": 7.325, "c": 6.417}, "sites": [["Na", "4c", 0, 0.5, 0], ["Ag", "2a", 0, 0, 0], ["Nb", "2b", 0, 0, 0.5], ["S", "8i", 0.1793, 0.1793, 0.2892]], "relaxed_in": "r²SCAN", "starting_structure": "a calculated one from the Alexandria database"}, "ground_state": {"method": "r²SCAN", "program": "dft", "energy_above_hull_meV_per_atom": 40, "magnetic_order": "none"}, "notes_on_the_results": {"notes": ["Without the coupling, neither edge is a threefold level that lies clear of the other bands, so no split-off energy is given.", "Spins at the valence edge: the band's two branches lie within 1 meV of each other. Near the zone-boundary point k = (1, 0, 0) they part by 2αk, with a linear coefficient α of 0.08 eV Å across [0 0 1] and next to nothing along it. The two branches carry next to no spin.", "Spins at the conduction edge: the band's two branches lie within 1 meV of each other. Near the zone-boundary point k = (1, 0, 0) they have no splitting that is linear in k, or one with a coefficient under 0.05 eV Å. The fit gives about 0.005, which is too small to be resolved here."]}, "run_times": {"this_property": ["r²SCAN+SOC single point with band energies (8 atoms, 4×4×4 k-mesh, with a search for the band edges over many further k-points): 6 s on 16 vCPUs (AMD EPYC)."]}}